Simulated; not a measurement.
{"formula": "NdFeO3", "space_group": "Pnma", "property": "relaxed structure and ground state", "method": {"name": "optB86b-vdW", "program": "VASP 6.6.1", "in_general": "The crystal is relaxed with density functional theory in VASP, a plane-wave PAW code, using optB86b-vdW, a nonlocal van der Waals functional, with spin. DFT starts from a learned potential's guess (PET-MAD or PET-OMat) where that lies near the starting structure, and from the starting structure too where the guess goes far. A few collinear magnetic orders are tried wherever a moment survives, and the relaxation keeps the starting symmetry unless such an order lowers it. All this is at 0 K, for perfectly ordered crystals, without zero-point energy, spin–orbit coupling or a Hubbard U. VASP gives the energies, forces and stresses, and our own optimiser moves the atoms and the cell, with the stress corrected for the finite cutoff.", "caveats": ["Holding 4f in the core can leave false steps in formation energy against La and Lu, which keep it in the valence. We haven't measured them in optB86b-vdW. A frozen 4f shell overstates the lanthanides' contraction. In our r²SCAN tests against measured cells, insulators' volumes were typically 2% too large with Pr or Nd and 1 to 2% too small with Dy to Tm, against 0.5% too large with Y, La or Lu.", "This functional's exchange is a GGA's, which makes a magnetic insulator's gap far too narrow, or closes it. In our test rev-vdW-DF2 gave NiCl₂ 1.0 eV, where HSE06 gave 4.2.", "Our PAW files hold the 4f electrons of Nd in the core, as those of a trivalent ion, so its 4f moments and levels are left out unless a method treats that shell by name."]}, "notes": ["Nd is calculated as trivalent, with its 4f electrons held in the core, so their moment and levels are left out.", "Holding 4f in the core can leave false steps in formation energy against La and Lu, which keep it in the valence. We haven't measured them in optB86b-vdW. A frozen 4f shell overstates the lanthanides' contraction. In our r²SCAN tests against measured cells, insulators' volumes were typically 2% too large with Pr or Nd and 1 to 2% too small with Dy to Tm, against 0.5% too large with Y, La or Lu.", "This functional's exchange is a GGA's, which makes a magnetic insulator's gap far too narrow, or closes it. In our test rev-vdW-DF2 gave NiCl₂ 1.0 eV, where HSE06 gave 4.2."], "structure": {"cell": {"a": 5.641, "b": 7.742, "c": 5.426}, "sites": [["Nd", "4c", 0.0573, 0.25, 0.4862], ["Fe", "4a", 0, 0, 0], ["O", "4c", 0.4762, 0.25, 0.588], ["O", "8d", 0.2037, 0.5466, 0.7038]], "relaxed_in": "optB86b-vdW", "starting_structure": "a measured one from the Crystallography Open Database", "before_relaxation": {"space_group": "Pnma", "cell": {"a": 5.589, "b": 7.762, "c": 5.449}, "sites": [["Nd", "4c", 0.0491, 0.25, 0.4891], ["Fe", "4a", 0, 0, 0], ["O", "4c", 0.476, 0.25, 0.5866], ["O", "8d", 0.2051, 0.5459, 0.7045]]}}, "values": {"volume_Å3_per_atom": 11.85, "density_g_per_cm3": 6.95, "band_gap_eV": 0.58, "least_direct_gap_eV": 0.58, "magnetic_order_without_4f_moments": "antiferromagnetic", "net_spin_moment_without_4f_moments_μB_per_formula_unit": 0.0, "largest_atomic_spin_moment_without_4f_moments_μB": 3.53}, "measured": ["Measured at 293 K: a = 5.589 Å, b = 7.762 Å and c = 5.449 Å (Streltsov and Ishizawa, Acta Crystallographica B, 1999; COD 2003124). The relaxed volume is 0.2% larger. In the measured cell, the relaxed fractional coordinates put every atom within 0.05 Å of its measured place."], "notes_on_the_results": {"notes": ["Relaxed NdFeO₃: space group Pnma, 20 atoms in the primitive cell, 11.85 Å³ per atom, 6.95 g/cm³", "Neighbours: Nd has 8 O at 2.35 to 2.71 Å [1 more O at 3.15 Å]. Fe has 6 O (2 at 2.00, 2 at 2.01 and 2 at 2.04 Å) [FeO₆ octahedron]. O1 has 2 Fe at 2.00 Å (151° apart) and 2 Nd at 2.35 and 2.43 Å. O2 has 2 Fe at 2.01 and 2.04 Å (151° apart) and 3 Nd (1 at 2.39, 1 at 2.58 and 1 at 2.71 Å). The shortest Nd–Fe distance is 3.16 Å, Nd–Nd 3.81 Å and Fe–Fe 3.87 Å.", "Elemental Fe couldn't be calculated in optB86b-vdW, so there is no formation energy.", "Magnetism: antiferromagnetic, with no net moment. Spins are opposed in all of the Fe–Fe pairs at 3.87 Å and in all at 3.91 Å. The spins form alternating (110) layers, 2.3 Å apart. The pairs that O bridges at over 140° are Fe–O–Fe at 3.87 Å (151°) and 3.91 Å (151°), all opposed. The moments within atomic spheres, whose radii are about 0.4 of each atom's shortest bond and so grow with it, are Fe ±3.53 μB. Nd's 4f moment is left out, since its 4f electrons are held in the core.", "This is the lowest state found from 30 collinear starts. On one structure close to the final one, rougher runs with fewer k-points give the states these energies in meV per Fe, by the share of Fe–Fe pairs that are opposed: this order (all at 3.87 Å and all at 3.91 Å), −163; none at 3.87 Å and all at 3.91 Å, −69; none at 3.87 Å and half at 3.91 Å, −18.2; half at 3.87 Å and half at 3.91 Å, −16.2; parallel, 0. With each relaxed and with the full k-points, this state lies 95 meV per Fe below parallel spins. The list leaves out further states, from −7.5 up. In the list, the states at −69, −18.2, −16.2 and 0 are metals.", "Band gap (optB86b-vdW): 0.58 eV, direct, at the zone-boundary point k = (0, 0.5, 0.5). Here k is in the reciprocal axes of the conventional cell."]}, "run_times": {"this_calculation": ["The learned potential PET-OMat, first guess at the structure, which DFT may not use (20 atoms): 13 s on 4 vCPUs (AMD EPYC).", "VASP, optB86b-vdW single point, 38 runs: from 72 s (20 atoms, 24 k-points, spin-polarised, light settings) to 37 min (80 atoms, 16 k-points, spin-polarised, light settings) on 32 vCPUs, summing to 3.6 h.", "The learned potential PET-OMat, finite-difference Hessian to precondition DFT's relaxation, 6 runs: from 12 s (20 atoms) to 21 s (40 atoms) on 4 vCPUs (AMD EPYC), summing to 98 s.", "VASP, optB86b-vdW relaxation, 6 runs (spin-polarised): from 13 min (20 atoms, 54 k-points, 6 steps) to 95 min (40 atoms, 50 k-points, 7 steps) on 32 vCPUs, summing to 4.3 h.", "VASP, optB86b-vdW single point with band energies (20 atoms, 96 k-points, bands at 181 k-points, spin-polarised): 20 min on 32 vCPUs (AMD EPYC).", "Together these used 264 vCPU-hours."]}}